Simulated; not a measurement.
{"formula": "RbAgH2", "space_group": "I-42d", "property": "Bader charges", "method": {"name": "r²SCAN, with Bader's analysis of the density", "program": "our DFT code", "known_error": "In our tests on over 100 crystals, our DFT code's and VASP's mean charges of an element differed by 0.01 e in the median, and by about 0.3 e at most, in perchlorates, where our DFT code's match a calculation with all the electrons."}, "notes": ["A Bader charge is not an oxidation state: in a salt it's usually smaller, and in an alloy it also counts how the atoms share the space.", "Our own script averages the atoms' charges, and gives any maximum of the density on a bond between two like atoms of a non-metal or metalloid to those atoms.", "The remaining notes are on the crystal's structure and ground state.", "The gap in r²SCAN is typically 20 to 30% too narrow, by our tests."], "values": {"mean_charges_e": {"Rb": 0.78, "Ag": 0.02, "H": -0.4}, "mean_basin_volumes_Å3": {"Rb": 26.7, "Ag": 25.4, "H": 8.9}}, "structure": {"cell": {"a": 5.876, "c": 8.097}, "sites": [["Rb", "4a", 0, 0, 0], ["Ag", "4b", 0, 0, 0.5], ["H", "8d", 0.4144, 0.25, 0.125]], "relaxed_in": "r²SCAN", "starting_structure": "a calculated one from the Alexandria database"}, "ground_state": {"method": "r²SCAN", "program": "our DFT code", "energy_above_hull_meV_per_atom": 15, "magnetic_order": "none"}, "run_times": {"this_property": ["Our DFT code, r²SCAN single point with Bader charges (8 atoms, 7×7×7 k-mesh): 12 s on 4 vCPUs (Intel Xeon)."]}}